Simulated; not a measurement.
{"formula": "Li4FeW2SbO12", "space_group": "P1", "property": "Bader charges", "method": {"name": "r²SCAN+U (U = 2.5 eV on Fe and 3 eV on W), with Bader's analysis of the density", "program": "our DFT code", "known_error": "In our tests on over 100 crystals, our DFT code's and VASP's mean charges of an element differed by 0.01 e in the median, and by about 0.3 e at most, in perchlorates, where our DFT code's match a calculation with all the electrons."}, "notes": ["Sites are numbered by element in the order of the structure's list, and are given only where an element's atoms differ by 0.05 e or more.", "A Bader charge is not an oxidation state: in a salt it's usually smaller, and in an alloy it also counts how the atoms share the space.", "Our own script averages the atoms' charges, and gives any maximum of the density on a bond between two like atoms of a non-metal or metalloid to those atoms.", "The values leave out spin–orbit coupling.", "The remaining notes are on the crystal's structure and ground state.", "In our tests on oxides, the gap in r²SCAN with a U missed measured ones by 0.5 eV on average, and was about as often too wide as too narrow.", "r²SCAN+U can choose the wrong magnetic order, or give one to a crystal that really has none."], "values": {"mean_charges_e": {"Li": 0.9, "Fe": 1.98, "W": 3.24, "Sb": 3.14, "O": -1.27}, "charges_of_unlike_sites_e": {"O1": -1.26, "O2": -1.3, "O3": -1.25, "O4": -1.28, "O5": -1.24, "O6": -1.29, "O7": -1.31, "O8": -1.27, "O9": -1.32, "O10": -1.26, "O11": -1.24, "O12": -1.21}, "mean_basin_volumes_Å3": {"Li": 3.0, "Fe": 7.5, "W": 8.5, "Sb": 8.7, "O": 13.0}}, "structure": {"cell": {"a": 5.079, "b": 5.379, "c": 7.397, "alpha": 85.66, "beta": 89.96, "gamma": 89.91}, "sites": [["Li", "1a", 0, 0, 0], ["Li", "1a", 0.0065, 0.0018, 0.5267], ["Li", "1a", 0.5014, 0.3546, 0.9398], ["Li", "1a", 0.508, 0.4728, 0.5271], ["Fe", "1a", 0.0034, 0.4243, 0.728], ["W", "1a", 0.0099, 0.4199, 0.2268], ["W", "1a", 0.5009, 0.9072, 0.7297], ["Sb", "1a", 0.5077, 0.9124, 0.2308], ["O", "1a", 0.1247, 0.3923, 0.9845], ["O", "1a", 0.1883, 0.0954, 0.2888], ["O", "1a", 0.2029, 0.7246, 0.6578], ["O", "1a", 0.3152, 0.2051, 0.6652], ["O", "1a", 0.3195, 0.5902, 0.2898], ["O", "1a", 0.3771, 0.911, 0.9769], ["O", "1a", 0.6394, 0.8947, 0.4777], ["O", "1a", 0.674, 0.5943, 0.7771], ["O", "1a", 0.7061, 0.2131, 0.1497], ["O", "1a", 0.805, 0.087, 0.7789], ["O", "1a", 0.8224, 0.7159, 0.1572], ["O", "1a", 0.8798, 0.3923, 0.4606]], "relaxed_in": "r²SCAN+U (U = 2.5 eV on Fe and 3 eV on W)", "starting_structure": "a calculated one from the Alexandria database"}, "ground_state": {"method": "r²SCAN+U", "program": "our DFT code", "energy_above_hull_meV_per_atom": 42, "magnetic_order": "antiferromagnetic"}, "run_times": {"this_property": ["Our DFT code, r²SCAN+U single point with Bader charges (40 atoms, 96 k-points, spin-polarised): 4.5 min on 16 vCPUs (Intel Xeon)."]}}